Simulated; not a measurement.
{"formula": "MnRh6Ir", "space_group": "P4/mmm", "property": "magnetic ground state among collinear orders", "method": {"name": "r²SCAN", "program": "dft", "known_error": "On metals of V to Ni other than oxides and halides in our tests, it told rightly whether a magnet has a net moment or is an antiferromagnet in 82 of 96, made strong magnets' net moments 14% too large on average, and gave moments to 13 of 22 that have no magnetic order. Its competing phases and elements may have used any of our builds. Put on one zero, their energies agreed within 0.13 meV per atom in nine of ten, but about one magnetic run in fifty ended in another state."}, "notes": ["The moments are spins alone, and a site's is that within a sphere whose radius is about 0.4 of its atom's shortest bond.", "A label such as Rh2 counts that element's sites, in the structure's order.", "The values with spin–orbit coupling rest on a further run, with no atom moved and the spins started along c. All the others leave it out.", "Plain r²SCAN's moments in the antiferromagnetic metals that we tested were about right where the measured ones are large, but 1 to 2 μB too high where those are about 2 μB or less. Plain r²SCAN also gives moments, small or large, to many metals that have no magnetic order."], "caution": "Some of these results are doubtful; see the notes after them.", "values": {"magnetic_order": "antiferromagnetic", "kind_of_order_is_decided_in_this_method": true, "net_moment_μB_per_formula_unit": 0.0, "site_moments_μB": {"Mn": [3.8, -3.8], "Rh2": [0.11, -0.11]}, "with_spin_orbit": {"sizes_of_spin_moments_μB": {"Mn": 3.8}}, "without_it_on_the_same_k_points": {"sizes_of_spin_moments_μB": {"Mn": 3.8}}, "list_of_orders": [{"order": "the ground state's order (spins opposed in none of the Mn–Mn pairs at 3.82 Å and half at 5.38 Å)", "energy_meV_per_magnetic_atom": -49}, {"order": "spins opposed in all of the Mn–Mn pairs at 3.82 Å and half at 5.38 Å", "energy_meV_per_magnetic_atom": -17.1}, {"order": "spins opposed in none of the Mn–Mn pairs at 3.82 Å and all at 5.38 Å", "energy_meV_per_magnetic_atom": -13.8}, {"order": "spins opposed in all of the Mn–Mn pairs at 3.82 Å and none at 5.38 Å", "energy_meV_per_magnetic_atom": -13.3}, {"order": "parallel spins", "energy_meV_per_magnetic_atom": 0}]}, "structure": {"cell": {"a": 5.379, "c": 3.814}, "sites": [["Mn", "1a", 0, 0, 0], ["Rh", "2f", 0, 0.5, 0], ["Rh", "4k", 0.2517, 0.2517, 0.5], ["Ir", "1c", 0.5, 0.5, 0]], "relaxed_in": "r²SCAN", "starting_structure": "a calculated one from the Alexandria database"}, "ground_state": {"method": "r²SCAN", "program": "dft", "energy_above_hull_meV_per_atom": 10}, "notes_on_the_results": {"notes": ["By their coarse meshes of k-points, the list's energies can be several meV off.", "Spins are parallel out to 3.81 Å, and opposed in half of the Mn–Mn pairs at 5.38 Å and in half at 6.59 Å. The spins form alternating (100) layers, 5.4 Å apart.", "This is the lowest state found from six collinear starts. The list's distances and energies, per Mn, are from rougher runs with fewer k-points, on the structure relaxed from parallel spins. With the two compared states relaxed and with the full k-points, this state lies 58 meV per Mn below parallel spins. The list leaves out further states, from +3.1 up."]}}